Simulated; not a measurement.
{"formula": "Sc5Ni4Ru", "space_group": "P4/mmm", "property": "electric field gradients and quadrupole couplings", "method": {"name": "r²SCAN", "program": "dft", "known_error": "In our tests on 74 crystals, 83 quadrupole couplings of various elements lay typically 10% from the measured ones, and within 25% four times in five, though small ones can be far off."}, "caution": "Some of these results are doubtful; see the notes after them.", "values": {"sites": null}, "structure": {"cell": {"a": 3.165, "c": 15.719}, "sites": [["Sc", "1a", 0, 0, 0], ["Sc", "2g", 0, 0, 0.1993], ["Sc", "2g", 0, 0, 0.4004], ["Ni", "2h", 0.5, 0.5, 0.1004], ["Ni", "2h", 0.5, 0.5, 0.2975], ["Ru", "1d", 0.5, 0.5, 0.5]], "relaxed_in": "r²SCAN", "starting_structure": "a calculated one from the Alexandria database"}, "ground_state": {"method": "r²SCAN", "program": "dft", "energy_above_hull_meV_per_atom": 5, "magnetic_order": "none"}, "notes_on_the_results": {"notes": ["The gradients are for atoms at rest. Vzz is the tensor's principal value of largest size, in 10²¹ V/m², and η its asymmetry. C_Q is the size of eQVzz/h, for ⁴⁵Sc, which has spin 7/2 and Q = −220 mb (Stone, IAEA, INDC(NDS)-0833, 2021). A site's number counts its element's sites in the structure's order. None is given as a value, since a gradient at Sc didn't settle.", "The gradient at Sc1 didn't settle, since its Vzz of about −0.08 changes by 0.04 on a coarser mesh of k-points.", "At Sc2, Vzz = +0.48 along c and η = 0, so ⁴⁵Sc has C_Q = 2.56 MHz and its highest NQR line at 0.548 MHz.", "At Sc3, Vzz = +0.46 along c and η = 0, so ⁴⁵Sc has C_Q = 2.47 MHz and its highest NQR line at 0.529 MHz.", "Vzz at other sites: Ni1 −0.11, Ni2 −0.89, Ru +5.21.", "At another element's site that isn't called unsure, a coarser mesh of k-points may change the gradient by up to a quarter, or by 0.04 × 10²¹ V/m² where it is small."]}, "run_times": {"this_property": ["r²SCAN single point with electric field gradients (10 atoms, 2,592 k-points): 13 s on 16 vCPUs (AMD EPYC).", "r²SCAN single point with electric field gradients (10 atoms, 1,176 k-points): 34 s on 4 vCPUs (AMD EPYC).", "Together these used 5.7 vCPU-minutes."]}}